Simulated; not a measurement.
{"formula": "CsNO3", "space_group": "P3_1", "property": "phonon spectrum", "method": {"name": "harmonic phonons by finite displacements in r²SCAN", "program": "The DFT code for the forces and phonopy 4.13 for the interpolation, with our own scripts for the force constants and sums", "known_error": "In our tests of r²SCAN on insulators without moments, the highest optical frequency at Γ, without any longitudinal shift, was typically 1.3% from the measured one (91 crystals) and the entropy at 298 K 1.2% (62), with nine in ten within about 6 and 4%, but one soft polar mode was 30% too low."}, "notes": ["The force constants are from frozen waves at 4 distinct wavevectors, on a superlattice that is at least 15 Å across.", "The LO–TO splitting is from Born charges and ε∞ found by perturbation theory with r²SCAN.", "The optical frequencies at Γ are without the shift of the longitudinal modes.", "The sums over the modes are given whether or not the crystal survives to each temperature, and leave out anharmonicity and thermal expansion.", "An instability between the calculated wavevectors could be missed, as could a weak one to a uniform strain.", "The Debye temperature is that of a Debye spectrum with the same mean frequency, and can lie far from the usual one, which rests on the sound waves.", "The dispersion's lines are in the reciprocal axes of the conventional cell, and run from Γ up to the wave that doubles the primitive cell. A point with * is interpolated, which is least sure for the lowest branches, and can make a real mode imaginary. At ζ = 0 the longitudinal modes have their shift for that direction. Only the lowest and the highest modes are listed, and … stands for the rest.", "The remaining notes are on the crystal's structure and ground state.", "The gap in r²SCAN is typically 20 to 30% too narrow, by our tests."], "values": {"has_imaginary_modes": false, "highest_frequency_cm-1": 1446, "optical_frequencies_at_gamma_cm-1": [35, 36, 38, 39, 39, 40, 42, 42, 48, 48, 49, 49, 50, 51, 51, 54, 54, 54, 56, 57, 57, 61, 61, 61, 63, 63, 64, 69, 69, 70, 72, 73, 73, 79, 84, 88, 88, 91, 91, 91, 95, 95, 109, 109, 111, 113, 113, 114, 114, 114, 117, 117, 120, 120, 120, 120, 121, 122, 122, 125, 126, 126, 129, 133, 133, 136, 138, 138, 138, 142, 149, 149, 155, 155, 155, 162, 162, 162, 710, 710, 710, 711, 711, 711, 711, 711, 711, 726, 726, 726, 727, 727, 727, 728, 728, 728, 834, 835, 835, 835, 835, 835, 835, 836, 836, 1077, 1077, 1077, 1077, 1077, 1078, 1078, 1078, 1079, 1358, 1361, 1361, 1368, 1369, 1369, 1369, 1374, 1374, 1404, 1406, 1409, 1409, 1414, 1418, 1418, 1431, 1431], "highest_longitudinal_frequency_at_gamma_cm-1": 1446, "frequencies_at_zone_boundary_cm-1": {"M": [26, 26, 28, 29, 37, 38, 40, 42, 43, 46, 46, 47, 47, 48, 49, 49, 50, 51, 53, 53, 54, 55, 56, 58, 59, 59, 61, 63, 64, 65, 66, 67, 68, 70, 71, 74, 80, 86, 86, 89, 90, 91, 93, 96, 98, 108, 111, 111, 112, 113, 114, 115, 116, 117, 118, 119, 120, 121, 122, 122, 124, 125, 126, 128, 129, 131, 134, 135, 137, 138, 141, 142, 146, 146, 150, 151, 153, 154, 162, 162, 166, 710, 710, 710, 711, 711, 711, 711, 711, 711, 726, 726, 726, 727, 727, 727, 728, 728, 728, 835, 835, 835, 835, 835, 835, 836, 836, 836, 1077, 1077, 1077, 1077, 1077, 1078, 1078, 1078, 1079, 1357, 1361, 1364, 1365, 1368, 1371, 1374, 1379, 1382, 1405, 1407, 1409, 1411, 1414, 1417, 1434, 1436, 1443], "A": [32, 34, 34, 37, 38, 38, 41, 41, 44, 47, 49, 49, 50, 50, 50, 52, 54, 54, 54, 57, 57, 57, 58, 60, 60, 62, 63, 63, 64, 67, 67, 67, 74, 74, 75, 75, 83, 83, 86, 86, 91, 92, 94, 94, 96, 108, 109, 109, 111, 111, 111, 113, 117, 117, 117, 118, 120, 120, 122, 122, 125, 125, 125, 126, 130, 130, 134, 136, 136, 136, 144, 144, 144, 147, 147, 151, 152, 152, 154, 157, 157, 710, 710, 710, 711, 711, 711, 711, 711, 711, 726, 726, 726, 727, 727, 727, 727, 728, 728, 835, 835, 835, 835, 835, 835, 835, 836, 836, 1076, 1077, 1077, 1077, 1078, 1078, 1078, 1078, 1078, 1364, 1364, 1365, 1369, 1369, 1371, 1374, 1374, 1381, 1409, 1414, 1414, 1416, 1419, 1419, 1429, 1436, 1436], "L": [32, 34, 36, 37, 38, 39, 40, 41, 43, 43, 44, 46, 47, 48, 50, 51, 52, 53, 55, 56, 56, 57, 58, 59, 59, 61, 64, 65, 67, 68, 68, 70, 70, 72, 73, 80, 83, 85, 87, 88, 89, 90, 92, 93, 97, 108, 110, 111, 112, 112, 113, 115, 116, 116, 117, 119, 121, 121, 122, 123, 124, 125, 126, 129, 130, 131, 133, 136, 136, 138, 140, 141, 142, 146, 148, 151, 152, 154, 155, 157, 158, 710, 710, 710, 711, 711, 711, 711, 711, 711, 726, 726, 726, 727, 727, 727, 727, 728, 728, 835, 835, 835, 835, 835, 835, 835, 836, 836, 1076, 1077, 1077, 1077, 1078, 1078, 1078, 1078, 1078, 1362, 1363, 1365, 1368, 1369, 1371, 1373, 1375, 1380, 1406, 1409, 1412, 1415, 1422, 1422, 1434, 1436, 1441]}, "dispersion_cm-1": {"(ζ, 0, 0)": {"ζ = 0": [0, 0, 0, 35, 36, 37, 39, 40, 40, 42, 42, 48, 48, 49, 50, 50, 51, "…", 1417, 1418, 1428, 1431, 1446], "ζ = 1/4*": [14, 15, 26, 34, 36, 37, 39, 40, 40, 43, 44, 46, 47, 49, 49, "…", 1416, 1417, 1431, 1433, 1444], "ζ = 1/2": [26, 26, 28, 29, 37, 38, 40, 42, 43, 46, 46, 47, 47, 48, 49, "…", 1414, 1417, 1434, 1435, 1443]}, "(ζ, ζ, 0)": {"ζ = 0": [0, 0, 0, 35, 36, 37, 39, 40, 40, 42, 42, 48, 48, 49, 50, 50, 51, "…", 1417, 1418, 1428, 1431, 1446], "ζ = 1/3*": [30, 31, 31, 31, 32, 32, 41, 41, 42, 45, 46, 47, 48, 49, 49, "…", 1414, 1416, 1433, 1437, 1442], "ζ = 1/2": [26, 26, 28, 29, 37, 38, 40, 42, 43, 46, 46, 47, 47, 48, 49, "…", 1414, 1417, 1434, 1435, 1443]}, "(0, 0, ζ)": {"ζ = 0": [0, 0, 0, 35, 36, 38, 39, 39, 40, 42, 42, 48, 48, 49, 49, 51, 51, 54, 54, 54, 55, 56, 57, 57, "…", 1409, 1409, 1413, 1418, 1418, 1431, 1431, 1440], "ζ = 1/4*": [18, 19, 31, 36, 38, 38, 41, 42, 42, 44, 46, 46, 49, 49, 50, "…", 1416, 1420, 1429, 1434, 1439], "ζ = 1/2": [32, 34, 34, 37, 38, 38, 41, 41, 44, 47, 49, 49, 50, 50, 50, 52, 54, 54, 54, 57, 57, 57, "…", 1414, 1414, 1416, 1419, 1419, 1429, 1436, 1436]}}, "density_of_states": {"bin_width_cm-1": 100, "percent_of_modes": [33, 27, 0, 0, 0, 0, 0, 13, 7, 0, 7, 0, 0, 7, 7]}, "mean_frequency_cm-1": 464, "mean_frequency_by_element_cm-1": {"Cs": 58, "N": 931, "O": 444}, "debye_temperature_of_the_mean_frequency_K": 890, "widest_gap_cm-1": 544, "branch_groups": [{"branches": 81, "range_cm-1": [0, 166], "kinetic_energy_percent": {"O": 59, "Cs": 33}}, {"branches": 9, "range_cm-1": [710, 711], "kinetic_energy_percent": {"O": 93}}, {"branches": 9, "range_cm-1": [726, 728], "kinetic_energy_percent": {"O": 93}}, {"branches": 9, "range_cm-1": [834, 836], "kinetic_energy_percent": {"N": 77, "O": 23}}, {"branches": 9, "range_cm-1": [1076, 1079], "kinetic_energy_percent": {"O": 100}}, {"branches": 9, "range_cm-1": [1357, 1385], "kinetic_energy_percent": {"N": 71, "O": 29}}, {"branches": 9, "range_cm-1": [1404, 1446], "kinetic_energy_percent": {"N": 71, "O": 29}}], "zero_point_energy_meV_per_atom": 86.3, "vibrational_free_energy_meV_per_atom": {"50 K": 85, "100 K": 80, "200 K": 60, "298 K": 33, "600 K": -82, "1000 K": -286}, "vibrational_entropy_J_per_K_mol_atoms": {"50 K": 6.1, "100 K": 13.7, "200 K": 23.3, "298 K": 29.7, "600 K": 43.0, "1000 K": 54.4}, "isochoric_heat_capacity_J_per_K_mol_atoms": {"50 K": 8.8, "100 K": 12.8, "200 K": 15.1, "298 K": 16.9, "600 K": 21.1, "1000 K": 23.2}, "isochoric_specific_heat_at_298_K_J_per_g_K": 0.435, "mean_on_site_force_constant_N_per_m": {"Cs": 31, "N": 930, "O": 365}, "rms_displacement_along_one_axis_at_298_K_Å": {"Cs": 0.159, "N": 0.148, "O": 0.2}, "rms_displacement_along_one_axis_at_0_K_Å": {"Cs": 0.05, "N": 0.063, "O": 0.085}, "rms_displacement_by_axis_at_298_K_Å": {"Cs": {"c": 0.158, "perpendicular to c": 0.16}, "N": {"c": 0.148, "perpendicular to c": 0.148}, "O": {"c": 0.198, "perpendicular to c": 0.202}}}, "measured": ["Measured: standard entropy 31.04 J/(K·mol of atoms) (298 K).", "Measured: standard entropy 155.2 J/(mol K) (298 K).", "Measured: standard entropy 155 J/(mol K), or 31 J/(K·mol of atoms) (298 K)."], "structure": {"cell": {"a": 10.881, "c": 7.709}, "sites": [["Cs", "3a", 0.0988, 0.2208, 0], ["Cs", "3a", 0.1099, 0.5548, 0.3496], ["Cs", "3a", 0.4455, 0.2296, 0.3709], ["N", "3a", 0.0963, 0.8981, 0.1346], ["N", "3a", 0.1358, 0.5978, 0.8249], ["N", "3a", 0.4673, 0.2269, 0.9029], ["O", "3a", 0.0132, 0.2347, 0.4285], ["O", "3a", 0.0687, 0.8173, 0.2617], ["O", "3a", 0.0761, 0.4678, 0.7979], ["O", "3a", 0.1018, 0.6475, 0.9511], ["O", "3a", 0.1099, 0.1059, 0.3773], ["O", "3a", 0.2326, 0.6825, 0.7237], ["O", "3a", 0.4221, 0.3088, 0.9417], ["O", "3a", 0.4228, 0.1488, 0.7724], ["O", "3a", 0.5601, 0.2232, -0.0025]], "relaxed_in": "r²SCAN", "starting_structure": "a calculated one from the Materials Project"}, "ground_state": {"method": "r²SCAN", "program": "dft", "energy_above_hull_meV_per_atom": 0, "magnetic_order": "none"}, "notes_on_the_results": {"notes": ["The zone's boundary is listed only where a wave doubles the cell. The softest mode there has 71% of its kinetic energy on Cs and 23% on O."]}, "run_times": {"this_property": ["r²SCAN single point, 406 runs: from 10 s (45 atoms, 24 k-points) to 1.8 min (90 atoms, 12 k-points) on 16 vCPUs, summing to 3.4 h.", "r²SCAN DFPT permittivity and Born charges with their ground state (45 atoms, 12 k-points, further k-points of its own for the field's response): 26 s on 16 vCPUs (AMD EPYC).", "phonopy, phonon spectrum and thermal properties from given force constants (45 atoms): 14 s on 4 vCPUs (AMD EPYC).", "phonopy, phonon density of states from given force constants (45 atoms): 6 s on 4 vCPUs (AMD EPYC).", "phonopy, phonon dispersion from given force constants (45 atoms): 2 s on 4 vCPUs (AMD EPYC).", "Together these used 54 vCPU-hours."]}}